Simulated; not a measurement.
{"material": "amorphous Si₅₃Al₄₇ oxynitride with 50% N", "nominal_atomic_percent": {"Al": 19.49, "N": 29.27, "O": 29.27, "Si": 21.97}, "how_its_cells_were_made": "The learned potential PET-MAD-S 1.6 cooled 6 melts of about 99 atoms (starting temperature 3600 to 4100 K) at 79 to 90 K/ps, with its pressure corrected to DFT's, to 45% of their starting temperature, and then to 300 K in a few ps. VASP, in r²SCAN+rVV10 without spin, then relaxed each glass's atoms and volume at 0 K. Springs kept the hot anions from pairing. So fast a quench leaves more disorder than a real glass has, and the composition may really crystallise or unmix.", "cell": "Number 5 of 6. One cell's values scatter about the glass's.", "atoms_in_the_cell": {"Al": 20, "N": 28, "O": 30, "Si": 21}, "structure": {"method": "A learned potential's quench, last relaxed in r²SCAN+rVV10 by our DFT code.", "cubic_cell_side_angstrom": 10.343, "positions_angstrom": {"Al": [[4.85, 9.16, 0.88], [5.98, 1.52, 9.77], [6.43, 2.39, 6.71], [8.88, 8.06, 5.01], [0.52, 1.44, 1.07], [4.79, 5.93, 7.25], [4.39, 8.15, 3.32], [3.86, 3.21, 8.04], [7.46, 9.11, 2.78], [8.63, 4.74, 2.51], [1.77, 9.83, 10.11], [7.73, 1.73, 1.88], [6.27, 4.92, 4.65], [8.79, 5.4, 9.87], [5.19, 0.91, 2.45], [8.75, 3.05, 4.65], [9.23, 0.63, 6.52], [8.53, 2.6, 8.77], [1.0, 8.89, 5.14], [0.92, 4.07, 0.75]], "N": [[0.31, 7.23, 4.35], [7.26, 8.02, 4.26], [4.53, 4.77, 8.99], [1.31, 10.24, 3.87], [7.46, 3.82, 5.8], [5.84, 7.86, 1.89], [9.94, 4.45, 4.15], [9.88, 1.7, 7.82], [6.62, 2.96, 8.6], [8.89, 4.42, 8.36], [9.72, 6.93, 9.91], [4.22, 1.9, 9.22], [3.98, 9.65, 2.42], [2.05, 3.12, 7.65], [3.66, 9.45, 9.79], [4.68, 8.6, 5.08], [7.4, 0.83, 6.64], [6.7, 5.17, 2.76], [2.23, 3.44, 4.81], [8.05, 1.46, 0.01], [6.97, 5.52, 0.08], [3.74, 1.55, 3.48], [4.94, 3.88, 3.98], [8.78, 6.29, 6.04], [8.35, 9.04, 1.04], [0.75, 7.61, 1.54], [4.12, 7.56, 7.68], [1.92, 5.37, 10.29]], "O": [[9.14, 9.39, 3.61], [9.81, 9.33, 6.02], [8.47, 6.64, 2.0], [1.0, 5.35, 6.32], [0.79, 2.59, 10.06], [0.03, 10.33, 10.28], [2.89, 7.28, 3.33], [5.63, 0.38, 0.78], [6.58, 5.51, 7.74], [5.71, 6.28, 5.64], [3.6, 4.82, 6.61], [9.61, 1.13, 2.25], [8.3, 9.61, 8.66], [3.83, 10.23, 7.08], [4.28, 4.68, 1.38], [9.53, 4.47, 0.96], [5.81, 0.01, 8.65], [8.18, 3.05, 2.98], [2.15, 8.46, 6.24], [1.98, 0.51, 1.35], [3.97, 6.96, 0.03], [6.74, 8.46, 6.91], [1.5, 5.3, 2.7], [9.55, 1.46, 4.85], [4.65, 2.51, 6.21], [1.97, 0.62, 8.71], [6.9, 0.5, 2.94], [5.94, 2.61, 1.7], [1.13, 2.96, 2.19], [1.77, 7.99, 9.37]], "Si": [[6.16, 7.92, 5.47], [3.7, 8.73, 6.44], [3.65, 5.34, 0.02], [3.46, 7.91, 9.14], [3.88, 2.76, 4.65], [7.0, 9.88, 7.66], [10.2, 5.82, 5.28], [2.11, 4.2, 6.37], [8.08, 5.06, 7.0], [6.76, 6.44, 1.57], [10.04, 0.38, 3.64], [8.7, 10.18, 10.15], [5.41, 4.02, 2.38], [1.38, 6.94, 2.98], [6.25, 4.6, 9.14], [2.69, 0.31, 2.9], [1.01, 6.83, 10.3], [3.88, 0.4, 8.62], [1.06, 2.01, 8.43], [1.2, 3.93, 3.54], [9.38, 7.72, 1.06]]}}, "density": {"method": "The volume that VASP's r²SCAN+rVV10 gave after the learned potential's quench.", "known_error": "It was 4% from the measured density (root mean square) in 45 oxide glasses and dense films.", "g_per_cm3": 3.0}, "thermal_conductivity": {"method": "Calculated by the harmonic theory of Allen and Feldman, in r²SCAN+rVV10 without spin, by our plane-wave PAW DFT code. That relaxed the cell's atoms again at its volume, to 0.003 eV/Å, and found its force constants by perturbation theory, at 500 eV and Γ. They were interpolated to 4×4×4 wavevectors, with the long-ranged forces of the Born charges. A mode's diffusivity sums its couplings to the others by the heat flux, and we gave that sum's delta function a Gaussian's standard deviation of 1.7 meV, which is four spacings of the lower half of the modes. The modes have Bose–Einstein statistics, and the structure is frozen at every temperature. Anharmonicity, the long free paths of sound waves, any electrons' heat and a film's interfaces are left out.", "known_error": "It usually reads low, and it failed its check on films. For about 55 bulk oxide glasses at room temperature, it gave a median 0.8 of the measured value, and 0.65 to 1.1 for eight in ten. About a quarter of those were measured as diffusivities, which we multiplied by our own heat capacities. For 19 oxide and nitride films the median was 0.8 too, but that range was 0.5 to 1.6, and it predicted the changes between one laboratory's films no better than assuming none. In–Zn and In–Ga–Zn oxides read 0.45 to 0.75, and no oxide of Hf or Zr could be checked. Other temperatures are nearly unchecked, and the cold values can be much lower still, as Si₃N₄'s was at 100 K.", "cautions": ["Some of these results are doubtful; see the notes after them."], "at_300_k_w_per_m_k": 1.33, "along_x_y_and_z_at_300_k_w_per_m_k": [1.39, 1.29, 1.3], "by_temperature_w_per_m_k": {"100 K": 0.502, "150 K": 0.802, "200 K": 1.03, "250 K": 1.2, "300 K": 1.33, "400 K": 1.5, "500 K": 1.6, "600 K": 1.66}, "notes_on_the_results": {"cautions": ["In this cell, halving or doubling the Gaussian changes the value at 100 K by 13%."]}}, "dielectric_response": {"method": "Perturbation theory in r²SCAN+rVV10 by our DFT code, on a shifted 2×2×2 mesh, with the ions' part from the harmonic modes at Γ. One soft mode can dominate that part in a cell.", "known_error": "These weren't themselves checked against measurements. In 356 oxide cells both constants were a median 2% above those of a method in VASP, whose static constant erred by about 25% against measured oxides. That one was 1.6 to 1.8 times too high for five of nine films with much La or Zr, and only 0.4 to 0.6 of the four highest measured constants, those of Nb₂O₅, SrTa₂O₆, LaLuO₃ and a bismuth borate.", "electronic_dielectric_constant": 3.34, "static_dielectric_constant": 9.4, "mean_born_charges_e": {"Al": 2.79, "N": -2.27, "O": -2.0, "Si": 3.22}}, "run_times": ["r²SCAN+rVV10 relaxation, perturbation theory with a field and Allen–Feldman sums in our DFT code (99 atoms): 349 s on 16 vCPUs (AMD EPYC)."]}